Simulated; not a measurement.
{"formula": "Y2RuRh", "space_group": "Fm-3m", "property": "optical response and colour of a metal", "method": {"name": "r²SCAN", "program": "dft", "known_error": "In our tests on 21 metals, its reflectance near 633 nm missed the measured one by 4 percentage points in the median, but by 19 to 28 in copper, TiN and AuAl₂, and in an earlier test by 38 in VN."}, "notes": ["The spectrum is that of independent particles, without local fields or spin–orbit coupling. The free electrons' damping isn't calculated, but taken as 0.1 eV. The transitions between bands are smeared by 0.1 eV, and their lifetimes, which would smooth peaks and dips, are left out.", "A reflectance is a flat surface's at normal incidence, and the colour is that of its mirror reflection in daylight. They and ε are means over polarisations. The film is free-standing and has that mean ε, and the sunlight is AM1.5G. The sphere is far smaller than the wavelength, and a value for a range is a mean over photon energy. The dip is the lowest clear local minimum from 390 to 750 nm, and its place is only rough.", "The lowest plasmon is taken as the first energy at which ε₁ rises through zero with an ε₂ under 2, or under 5 if that zero is sharp. The strongest peak of energy loss can lie far higher. Over 8 eV ε₁ often grazes zero, so the plasmon can be many eV wide, and another zero could have counted. Its energy hasn't been tested against measurement."], "values": {"unscreened_plasma_energy_of_free_electrons_eV": 5.94, "lowest_plasmon_eV": 10.6, "interband_onset_eV": null, "reflectance_percent": {"450 nm": 35, "550 nm": 39, "633 nm": 53, "650 nm": 56}, "permittivity_at_633_nm": {"ε1": -4.2, "ε2": 8.8}, "dip_in_reflectance": {"wavelength_nm": 420, "reflectance_percent": 35}, "interband_ε2": {"0.5 eV": 36, "0.75 eV": 43, "1 eV": 22, "1.25 eV": 17, "1.5 eV": 15, "2 eV": 8.0, "3 eV": 9.3, "5 eV": 9.8}, "plasmonic_quality_−ε1/ε2_at_633_nm": 0.48, "colour_CIELAB": {"L*": 71, "a*": 5, "b*": 7, "C*": 8}, "sunlight_absorbed_by_an_opaque_piece_percent": 40, "daylight_through_a_10_nm_film_percent": 43, "absorption_of_a_small_sphere_in_water_um2_per_um3": {"400 to 700 nm": 22, "700 to 1350 nm": 6.3}, "mean_interband_ε2_from_800_to_2500_nm": 27}, "structure": {"cell": {"a": 6.803}, "sites": [["Y", "8c", 0.25, 0.25, 0.25], ["Ru", "4a", 0, 0, 0], ["Rh", "4b", 0.5, 0.5, 0.5]], "relaxed_in": "r²SCAN", "starting_structure": "a calculated one from the Open Quantum Materials Database"}, "ground_state": {"method": "r²SCAN", "program": "dft", "energy_above_hull_meV_per_atom": 9, "magnetic_order": "none"}, "notes_on_the_results": {"notes": ["The mean ε₁ first rises through zero at 2.15 eV, but with an ε₂ of 8.3 that is too damped to count as a plasmon. The lowest zero that is sharp, or has little loss, is the plasmon at 10.60 eV.", "Up to 8 eV, the mean ε₂ of the transitions between bands has local peaks of 52 at 0.6 eV, 14 at 4.0 eV and 8.1 at 6.4 eV. It is already over 1 at 0.3 eV, the lowest energy that is looked at, so no onset is given. A clear window, in which it stays under 1 just above the plasmon, is looked for only where the plasmon lies under 5 eV.", "Between 0.5 and 5 eV, a small sphere of it in water absorbs with its most prominent peak at 2.06 eV, where its cross-section for each volume is 26 μm² per μm³ and ε is −2.1 + 8.1i. By 5 eV that cross-section has risen further, to 54. The sphere's plasmon needs ε₁ near −3.5 and a small ε₂."]}, "run_times": {"this_property": ["r²SCAN single point with independent-particle optics (4 atoms, 9×9×9 k-mesh, 72 bands, k·p interpolation between the k-points): 33 s on 4 vCPUs (Intel Xeon)."]}}